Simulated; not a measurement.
{"formula": "CsScGeSe3", "space_group": "P2_1/m", "property": "effective masses", "method": {"name": "r²SCAN+rVV10 without spin–orbit coupling or phonons, as the bare bands' conductivity masses, averaged over each edge's carriers at 300 K", "program": "The DFT code and BoltzTraP2 26.3.1", "known_error": "In our tests against HSE06 with spin–orbit coupling, r²SCAN's mean masses were 8% off for the electrons of 12 semiconductors and 13% off for the holes of nine, which were mostly too light."}, "notes": ["A carrier's mass is the harmonic mean over directions.", "The distance to the next band is the least at one k-point, among the states within 0.1 eV of the edge.", "Coordinates of k are in the reciprocal axes of the conventional cell.", "The remaining notes are on the crystal's structure and ground state.", "The gap in r²SCAN+rVV10 is typically 20 to 30% too narrow, by our tests."], "structure": {"cell": {"a": 8.997, "b": 3.91, "c": 11.1, "beta": 113.91}, "sites": [["Cs", "2e", 0.2234, 0.25, 0.2698], ["Sc", "2e", 0.626, 0.25, 0.1526], ["Ge", "2e", 0.1278, 0.25, 0.559], ["Se", "2e", 0.1396, 0.25, 0.782], ["Se", "2e", 0.5976, 0.25, 0.9046], ["Se", "2e", 0.6695, 0.25, 0.4136]], "relaxed_in": "r²SCAN+rVV10", "starting_structure": "a calculated one from the Open Quantum Materials Database"}, "values": {"electron_mass_mₑ": 0.44, "electron_masses_by_direction_mₑ": {"along b": 0.17, "at 15° from a": 1.7, "at 15° from the normal to the ab plane": 6.0}, "electron_density_of_states_mass_mₑ": 0.93, "effective_density_of_conduction_states_at_300_K_per_cm3": 2.2e+19, "conduction_bottom_at": "Γ", "distance_to_the_next_conduction_band_eV": 0.27, "hole_mass_mₑ": 1.0, "hole_masses_by_direction_mₑ": {"along b": 0.61, "at 2° from [101]": 0.85, "at 11° from [10−1]": 15}, "hole_density_of_states_mass_mₑ": 2.4, "effective_density_of_valence_states_at_300_K_per_cm3": 9.2e+19, "valence_top_at": "near k = (0, 0.08, 0)", "distance_to_the_next_valence_band_eV": 0.49}, "ground_state": {"method": "r²SCAN+rVV10", "program": "dft", "energy_above_hull_meV_per_atom": 11, "magnetic_order": "none"}, "run_times": {"this_property": ["r²SCAN+rVV10 single point with band energies, 6 runs (12 atoms, 30 k-points): from 10 s (bands at 46 k-points) to 25 s (bands at 256 k-points) on 16 vCPUs (AMD EPYC), summing to 2.1 min.", "r²SCAN+rVV10 single point with band energies (12 atoms, 30 k-points, bands at 1 k-point): 12 s on 4 vCPUs (AMD EPYC).", "BoltzTraP2, band interpolation and Boltzmann transport (12 atoms, 4 bands, 696 irreducible k-points): 16 s on 4 vCPUs (AMD EPYC).", "Together these used 35 vCPU-minutes."]}}